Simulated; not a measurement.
{"formula": "MgZnS2", "space_group": "Cm", "property": "Pockels effect", "method": {"name": "r²SCAN perturbation theory for χ⁽²⁾, the Raman tensors, the Born charges and the vibrations at Γ, in a clamped cell at 0 K and at low optical frequency", "program": "The DFT code, with our own scripts for combining those by Veithen, Gonze and Ghosez's formula", "known_error": "In our tests on ten bulk crystals with gaps over 1.5 eV in r²SCAN, a main entry was typically 16% from the measured one and 0.6 to 1.3 times it, but three or four times off against films of AlN and GaN, and other entries were rougher."}, "notes": ["r is in Voigt's notation, with x along a, y along b and z normal to both. Symmetry gives the entries that aren't listed, and all change sign in the inverted crystal.", "Each largest value is over all polarisations of the light and directions of the field. The field's sense, which isn't given, is the one that makes r positive, and its parts' signs follow that.", "A field E changes the refractive index n by −n³rE/2.", "The electrons' and the ions' parts are given for the six largest entries only.", "The remaining notes are on the crystal's structure and ground state.", "The gap in r²SCAN is typically 20 to 30% too narrow, by our tests."], "values": {"largest_r_pm_per_V": 0.58, "largest_n3r_pm_per_V": 5.72, "largest_n3r_over_the_permittivity_along_the_field_pm_per_V": 0.75, "of_the_largest_r": {"light_polarised": "at θ = 78° from z and φ = 0° from x", "field": "at θ = 42° from z and φ = 0° from x", "electrons_part_pm_per_V": 0.77, "ions_part_pm_per_V": -0.19, "clamped_permittivity_along_the_field": 7.64, "vibrations_that_give_most": [{"frequency_cm-1": 264, "part_pm_per_V": -0.13, "kinetic_energy": "72% on S and 26% on Zn"}, {"frequency_cm-1": 232, "part_pm_per_V": 0.13, "kinetic_energy": "54% on Zn, 32% on S and 14% on Mg"}, {"frequency_cm-1": 336, "part_pm_per_V": -0.08, "kinetic_energy": "57% on Mg and 43% on S"}]}, "of_the_largest_n3r_over_the_permittivity": {"light_polarised": "at θ = 82° from z and φ = 0° from x", "field": "at θ = 34° from z and φ = 0° from x", "refractive_index": 2.145, "r_pm_per_V": 0.58, "electrons_part_pm_per_V": 0.72, "ions_part_pm_per_V": -0.15, "clamped_permittivity_along_the_field": 7.54, "vibrations_that_give_most": [{"frequency_cm-1": 232, "part_pm_per_V": 0.15, "kinetic_energy": "54% on Zn, 32% on S and 14% on Mg"}, {"frequency_cm-1": 264, "part_pm_per_V": -0.1, "kinetic_energy": "72% on S and 26% on Zn"}]}, "r_pm_per_V": {"r21": -0.48, "r13": 0.48, "r62": -0.46, "r51": 0.29, "r11": 0.29, "r33": -0.18, "r23": -0.17, "r42": -0.07, "r53": -0.07, "r31": 0.02}, "electrons_parts_pm_per_V": {"r21": -0.43, "r13": 0.49, "r62": -0.43, "r51": 0.5, "r11": 0.44, "r33": -0.18}, "ions_parts_pm_per_V": {"r21": -0.05, "r13": 0.0, "r62": -0.03, "r51": -0.21, "r11": -0.16, "r33": 0.0}, "refractive_indices_for_light_polarised": {"at θ = 9° from z and φ = 180° from x": 2.105, "along b": 2.133, "at θ = 81° from z and φ = 0° from x": 2.145}}, "structure": {"cell": {"a": 14.416, "b": 3.909, "c": 6.788, "beta": 117.96}, "sites": [["Mg", "2a", 0, 0, 0], ["Mg", "2a", 0.2449, 0, 0.9081], ["Zn", "2a", 0.494, 0, 0.4919], ["Zn", "2a", 0.7488, 0, 0.4172], ["S", "2a", 0.0535, 0, 0.7088], ["S", "2a", 0.3083, 0, 0.3136], ["S", "2a", 0.5636, 0, 0.2397], ["S", "2a", 0.8093, 0, 0.8012]], "relaxed_in": "r²SCAN", "starting_structure": "a calculated one from the Alexandria database"}, "ground_state": {"method": "r²SCAN", "program": "dft", "energy_above_hull_meV_per_atom": 28, "magnetic_order": "none"}, "notes_on_the_results": {"notes": ["The electrons' response keeps r²SCAN's own gap, which is about 3.2 eV on its k-mesh, though a mesh can miss the band edges. The cell is clamped, as above its acoustic resonances, so the part that a piezoelectric strain adds is left out.", "The product n³r is largest for about the same light and field as r."]}, "run_times": {"this_property": ["r²SCAN DFPT Raman tensors and χ⁽²⁾ with their ground state (8 atoms, 48 k-points, 405-point k-mesh for the density and further k-points of its own for the field's response): 87 s on 16 vCPUs (AMD EPYC).", "r²SCAN DFPT Γ-point phonons, permittivity and Born charges with their ground state (8 atoms, 60 k-points, further k-points of its own for the field's response): 20 s on 16 vCPUs (AMD EPYC).", "Together these used 29 vCPU-minutes."]}}